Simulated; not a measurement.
{"formula": "Ba3In2TeO9", "space_group": "P-3m1", "property": "phonon spectrum", "method": {"name": "harmonic phonons by finite displacements in r²SCAN", "program": "Our DFT code for the forces and phonopy 4.13 for the interpolation, with our own scripts for the force constants and sums", "known_error": "In our tests of r²SCAN, 11 of 136 crystals with a measured structure had an imaginary mode, and in 7 crystals whose lowest mode was at 20i to 73i cm⁻¹, VASP's lay within 9 cm⁻¹ of it."}, "notes": ["The force constants are from frozen waves at 4 distinct wavevectors, on a superlattice that is at least 11 Å across.", "The LO–TO splitting is from Born charges and ε∞ found by perturbation theory in our DFT code with r²SCAN.", "The zone's boundary is listed only where a wave doubles the cell.", "The dispersion's lines are in the reciprocal axes of the conventional cell, and run from Γ up to the wave that doubles the primitive cell. A point with * is interpolated, which is least sure for the lowest branches, and can make a real mode imaginary. At ζ = 0 the longitudinal modes have their shift for that direction.", "A negative frequency is an imaginary one.", "The values leave out spin–orbit coupling.", "The remaining notes are on the crystal's structure and ground state.", "The gap of an oxide of Zn, Cd, In or tetravalent Sn in r²SCAN is often half the real one."], "caution": "Some of these results are doubtful; see the notes after them.", "structure": {"cell": {"a": 5.902, "c": 7.222}, "sites": [["Ba", "1a", 0, 0, 0], ["Ba", "2d", "1/3", "2/3", 0.3149], ["In", "2d", "1/3", "2/3", 0.8348], ["Te", "1b", 0, 0, 0.5], ["O", "3e", 0.5, 0, 0], ["O", "6i", 0.1554, 0.8446, 0.6537]], "relaxed_in": "r²SCAN", "starting_structure": "a calculated one, made by putting other elements into a structure from the Materials Project or the Crystallography Open Database and relaxing it with the learned potential PET-OMat"}, "values": {"has_imaginary_modes": true, "most_imaginary_frequency_cm-1": -55, "most_imaginary_at": "A", "highest_frequency_cm-1": 752, "optical_frequencies_at_gamma_cm-1": [51, 93, 93, 96, 96, 97, 101, 106, 112, 112, 119, 119, 124, 125, 125, 175, 175, 184, 213, 213, 225, 228, 228, 251, 282, 282, 286, 347, 347, 367, 367, 382, 385, 550, 550, 562, 562, 623, 623, 624, 717, 752], "frequencies_at_zone_boundary_cm-1": {"A": [-55, 10, 10, 61, 61, 70, 70, 103, 104, 104, 109, 113, 128, 128, 133, 134, 134, 139, 154, 178, 178, 213, 213, 246, 249, 257, 257, 261, 261, 346, 346, 352, 367, 367, 398, 407, 518, 518, 600, 600, 611, 611, 711, 716, 749], "M": [68, 79, 81, 82, 85, 87, 95, 98, 103, 106, 127, 132, 140, 141, 149, 150, 163, 163, 176, 187, 208, 209, 217, 228, 248, 253, 273, 273, 281, 300, 350, 355, 358, 389, 404, 419, 520, 585, 587, 600, 612, 631, 707, 723, 734], "L": [80, 80, 85, 90, 90, 94, 102, 103, 108, 113, 116, 123, 128, 146, 146, 146, 160, 167, 175, 200, 200, 208, 210, 233, 247, 255, 259, 276, 279, 296, 350, 354, 356, 394, 401, 424, 549, 562, 600, 602, 626, 628, 686, 719, 738]}, "dispersion_cm-1": {"(ζ, 0, 0)": {"ζ = 0": [0, 0, 0, 51, 93, 96, 96, 97, 98, 101, 106, 112, 112, 119, 124, 124, 125, 137, 175, 184, 213, 213, 217, 225, 227, 251, 253, 282, 286, 299, 347, 367, 367, 382, 385, 401, 550, 550, 562, 562, 623, 624, 708, 717, 752], "ζ = 1/4*": [46, 50, 76, 86, 89, 92, 93, 99, 100, 104, 117, 124, 125, 130, 135, 141, 144, 152, 174, 179, 197, 214, 216, 224, 236, 263, 265, 275, 280, 301, 349, 359, 365, 386, 394, 411, 530, 553, 584, 600, 615, 620, 708, 718, 745], "ζ = 1/2": [68, 79, 81, 82, 85, 87, 95, 98, 103, 106, 127, 132, 140, 141, 149, 150, 163, 163, 176, 187, 208, 209, 217, 228, 248, 253, 273, 273, 281, 300, 350, 355, 358, 389, 404, 419, 520, 585, 587, 600, 612, 631, 707, 723, 734]}, "(ζ, ζ, 0)": {"ζ = 0": [0, 0, 0, 51, 93, 96, 96, 97, 98, 101, 106, 112, 112, 119, 124, 124, 125, 137, 175, 184, 213, 213, 217, 225, 227, 251, 253, 282, 286, 299, 347, 367, 367, 382, 385, 401, 550, 550, 562, 562, 623, 624, 708, 717, 752], "ζ = 1/3*": [74, 80, 80, 87, 87, 89, 103, 103, 105, 125, 125, 127, 131, 134, 134, 161, 161, 167, 197, 197, 205, 211, 218, 218, 261, 261, 267, 267, 280, 301, 347, 355, 355, 389, 414, 414, 552, 552, 564, 622, 628, 628, 705, 726, 726], "ζ = 1/2": [68, 79, 81, 82, 85, 87, 95, 98, 103, 106, 127, 132, 140, 141, 149, 150, 163, 163, 176, 187, 208, 209, 217, 228, 248, 253, 273, 273, 281, 300, 350, 355, 358, 389, 404, 419, 520, 585, 587, 600, 612, 631, 707, 723, 734]}, "(0, 0, ζ)": {"ζ = 0": [0, 0, 0, 51, 93, 93, 96, 96, 97, 103, 106, 112, 112, 119, 119, 125, 125, 139, 175, 175, 213, 213, 219, 225, 227, 227, 251, 282, 282, 347, 347, 367, 367, 374, 385, 395, 550, 550, 562, 562, 623, 623, 706, 717, 752], "ζ = 1/4*": [-28, 36, 36, 66, 67, 67, 87, 87, 102, 102, 102, 108, 122, 124, 124, 135, 135, 136, 176, 176, 189, 213, 213, 238, 238, 240, 250, 277, 277, 346, 346, 360, 367, 367, 393, 402, 529, 529, 584, 584, 619, 619, 709, 717, 751], "ζ = 1/2": [-55, 10, 10, 61, 61, 70, 70, 103, 104, 104, 109, 113, 128, 128, 133, 134, 134, 139, 154, 178, 178, 213, 213, 246, 249, 257, 257, 261, 261, 346, 346, 352, 367, 367, 398, 407, 518, 518, 600, 600, 611, 611, 711, 716, 749]}}, "density_of_states": {"bin_width_cm-1": 40, "percent_of_modes": [0, 5, 19, 13, 8, 8, 9, 4, 5, 4, 4, 0, 0, 3, 4, 6, 0, 4, 3], "percent_imaginary": 0.1}, "mean_frequency_cm-1": null, "zero_point_energy_meV_per_atom": null, "vibrational_entropy_J_per_K_mol_atoms": null, "isochoric_heat_capacity_J_per_K_mol_atoms": null}, "ground_state": {"method": "r²SCAN", "program": "our DFT code", "energy_above_hull_meV_per_atom": 9, "magnetic_order": "none"}, "notes_on_the_results": {"notes": ["There are imaginary modes at 1 of the 4 wavevectors that were calculated. The lowest calculated mode is 55i cm⁻¹ at A. It has 100% of its kinetic energy on O, and moves the atoms mostly perpendicular to c. O moves furthest. So the crystal would distort at 0 K, unless zero-point motion prevents it. Heat can make such a structure stable, which harmonic phonons can't show.", "The optical frequencies at Γ are without the shift of the longitudinal modes, which takes none above the highest.", "The sums over the modes don't count as values, since they need every mode to be real. With every imaginary mode taken as a real one of the same size, the sums over the zone give a mean frequency of 284 cm⁻¹, a zero-point energy of 52.8 meV per atom, and at 298 K an entropy of 25.8 and a heat capacity of 20.7 J/(K·mol of atoms). The lowest gap in the spectrum runs from 424 to 518 cm⁻¹.", "The remaining notes are on the crystal's structure and ground state.", "The crystal lies 9 meV per atom above another structure of this formula, one built by analogy with a form of Ba₃In₂WO₉, in space group Immm."]}, "run_times": {"this_property": ["Our DFT code, r²SCAN single point (15 atoms, 288 k-points): 36 s on 4 vCPUs (Intel Xeon).", "Our DFT code, r²SCAN single point, 56 runs: from 16 s (15 atoms, 288 k-points) to 2.2 min (30 atoms, 144 k-points) on 16 vCPUs, summing to 35 min.", "Our DFT code, r²SCAN DFPT permittivity and Born charges with their ground state (15 atoms, 135 k-points, further k-points of its own for the field's response): 3.4 min on 16 vCPUs (Intel Xeon).", "phonopy, phonon spectrum and thermal properties from given force constants (15 atoms): 10 s on 4 vCPUs (Intel Xeon).", "phonopy, phonon density of states from given force constants (15 atoms): 4 s on 4 vCPUs (Intel Xeon).", "phonopy, phonon dispersion from given force constants (15 atoms): 1 s on 4 vCPUs (Intel Xeon).", "Together these used 10 vCPU-hours."]}}